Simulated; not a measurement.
{"formula": "TiV(PO4)3", "space_group": "R3c", "property": "band gap under pressure", "method": {"name": "r²SCAN, from cells of slightly less and more volume with the shape and atoms relaxed, at 0 K", "program": "dft", "known_error": "In our tests of r²SCAN on nine mostly stiff crystals without moments, the gap's dE/d ln V was on average 1.0 eV from the measured one and its dE/dP 7 meV per GPa, though a soft crystal's error per GPa can be many times that."}, "notes": ["The remaining notes are on the crystal's structure and ground state.", "The gap in r²SCAN is typically 20 to 30% too narrow, by our tests."], "caution": "Some of these results are doubtful; see the notes after them.", "values": {"gap_slope_with_pressure_meV_per_GPa": 7.4, "gap_slope_with_log_volume_eV": -0.5, "least_direct_gap_slope_with_log_volume_eV": null, "hydrostatic_bulk_modulus_GPa": 67.3}, "structure": {"cell": {"a": 8.473, "c": 21.513}, "sites": [["Ti", "6a", 0, 0, 0.0005], ["V", "6a", 0, 0, 0.2225], ["P", "18b", 0.0567, 0.3834, 0.2784], ["O", "18b", 0.0215, 0.1936, 0.5539], ["O", "18b", 0.0417, 0.1936, 0.2698], ["O", "18b", 0.1538, 0.4681, 0.6194], ["O", "18b", 0.1751, 0.4681, 0.3362]], "relaxed_in": "r²SCAN", "starting_structure": "a calculated one from the Materials Project"}, "ground_state": {"method": "r²SCAN", "program": "dft", "energy_above_hull_meV_per_atom": 34, "band_gap_eV": 1.64, "magnetic_order": "none"}, "notes_on_the_results": {"notes": ["With 2% less and more volume (steps of 0.02 in ln V), and the shape and atoms relaxed, the pressure changes by +1.03 and −1.66 GPa, which is a bulk modulus of 67.3 GPa. Each 1% of volume changes a by −0.07% and c by 1.14%.", "The r²SCAN gap changes by +10 meV when squeezed and by −10 meV when stretched, so dE/d ln V is −0.50 eV and dE/dP is 7.4 meV per GPa.", "The least direct gap changes by +14 meV when squeezed and by −30 meV when stretched. Those make no single slope. The squeezed side alone gives a dE/d ln V of −0.71 eV and the stretched side −1.50, and neither counts as a result.", "Its elastic constants didn't settle whether the structure is mechanically stable, and these results are for it with its symmetry kept.", "A slope of under 1 eV in the volume is within the method's error, so even its sign is unsure."]}, "run_times": {"this_property": ["r²SCAN relaxation in a fixed cell, 5 runs (34 atoms, 108 k-points): from 24 s (2 steps) to 79 s (6 steps) on 16 vCPUs (AMD EPYC), summing to 4.0 min.", "r²SCAN single point with band energies, 3 runs (34 atoms): from 12 s (3×3×3 k-mesh, bands at 24 k-points) to 15 s (25 k-points, bands at 25 k-points) on 16 vCPUs (AMD EPYC), summing to 40 s.", "Together these used 74 vCPU-minutes."]}}